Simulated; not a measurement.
{"material": "La(001) on VB(101) (CrB structure)", "family": "metal films on borides", "design": {"metal": "La(001)", "substrate": "VB(101)"}, "interface": "La(001) on VB(101) (CrB structure)", "metal_structure": "fcc", "model": "A clean film on a clean face, at 0 K. It is strained to a common cell with at least six of its atoms to a layer, and never to a smaller one or a multiple of that, even where the two lattices match, so it usually meets the face at many different sites. The work of adhesion is the work to part them, or twice the metal's surface energy if that is less. The contact angle follows from it by the Young–Dupré equation.", "method": "r²SCAN+rVV10 with PAW at 450 eV, in the DFT code. The learned potential PET-MAD searched for the face's reconstruction and the film's placing, and DFT relaxed the lowest that it found, with the ceramic's lower half held and the film's outer layers rigid. There is no dipole correction. Each material's crystal and surface energy, and an insulator's band edges, were calculated once beforehand, and aren't among this design's timed runs.", "check_against_measurements": {"summary": "The work of adhesion was compared with published wetting, mostly read at second hand (Samsonov 1973, Passerone 2006 and 2007, and others). Nearly all is of liquid drops, whose works were divided by 0.78, the median ratio of the liquids' measured tensions to the calculated surface energies. On 18 pairs, changes were 1.21 J/m² off, against 1.36 for predicting none. All 18 were calculated to wet fully, though 13 were measured at over 90°, perhaps on oxidised faces. Each value is then twice the metal's surface energy, whatever the substrate. With one disputed pair, Cu on TiB₂, the method is no better than predicting no change. The height is unchecked. Those pairs are all on TiB₂, ZrB₂ and HfB₂, so the other borides are unchecked, as are films of Sb, Bi and compounds.", "properties": {"work of adhesion": {"bar": "missed, with an error in a change of 1.21 J/m² where at most 0.45 was allowed, and 55% of signs right where 80% were needed", "least_change_taken_as_resolved": "1.3 J/m²"}}}, "known_limit": "The work to part is the strained film's, while the metal's surface energy is the unstrained one. The contact angle, the cap on the work of adhesion and any interface energy therefore mix the two, and may be biased where the strain changes the film's area by over 5%, as it does in this cell. The size of that bias wasn't calculated.", "warnings": ["To fit the cell, the film is strained by over 7% in one direction, far more than a thick film would hold. The work to part is that strained film's, while the metal's surface energy, which sets the contact angle and caps the work of adhesion, is the unstrained one."], "caution": "Some of these results are doubtful; see the notes after them.", "work_of_adhesion_J_per_m2": 1.68, "work_to_part_J_per_m2": 2.98, "work_to_part_before_sides_relax_J_per_m2": 3.22, "work_to_part_by_PET_MAD_J_per_m2": 2.61, "given_back_as_sides_relax_J_per_m2": {"film": 0.19, "ceramic": 0.05}, "contact_angle_degrees": 0, "metal_surface_energy_J_per_m2": 0.84, "ceramic_surface_energy_mean_of_both_faces_J_per_m2": 3.91, "first_layer_above_highest_ceramic_atom_angstrom": 2.08, "first_layer_to_nearest_ceramic_atom": {"La–V": {"least_angstrom": 2.8, "mean_angstrom": 2.94, "film_atoms": 8, "film_atoms_near_the_least": 6, "near_means_within_angstrom": 0.35}, "La–B": {"least_angstrom": 2.54, "mean_angstrom": 2.73, "film_atoms": 8, "film_atoms_near_the_least": 6, "near_means_within_angstrom": 0.35}}, "in_the_top_angstrom_of_a_cell_of_the_bare_face": "4 B and 2 V", "area_angstrom2": 101.4, "film_principal_strains": [0.025, -0.0961], "angle_as_laid_between_film_shortest_in_plane_bond_and_face_shortest_repeat_degrees": 32.2, "k_mesh": [3, 2, 1], "crystals": ["VB is indexed in Cmcm, with a = 3.025 Å, b = 7.993 Å, c = 2.954 Å, as DFT relaxed it. It started from the Crystallography Open Database's entry 2107291, which PET-MAD relaxed first."], "structure_relaxed_by_PET_MAD": {"cell_angstrom": [[0.0, 7.993, 0.0], [-12.685, 0.0, 0.0], [0.0, 0.0, 28.994]], "elements": ["V", "V", "V", "V", "V", "V", "B", "B", "B", "B", "B", "B", "V", "V", "V", "V", "V", "V", "B", "B", "B", "B", "B", "B", "V", "V", "V", "V", "V", "V", "B", "B", "B", "B", "B", "B", "V", "V", "V", "V", "V", "V", "B", "B", "B", "B", "B", "B", "V", "V", "V", "B", "B", "B", "V", "V", "V", "B", "B", "B", "V", "V", "V", "V", "V", "V", "B", "B", "B", "B", "B", "B", "V", "V", "V", "V", "V", "V", "B", "B", "B", "B", "B", "B", "V", "V", "V", "V", "V", "V", "B", "B", "B", "B", "B", "B", "La", "La", "La", "La", "La", "La", "La", "La", "La", "La", "La", "La", "La", "La", "La", "La", "La", "La", "La", "La", "La", "La", "La", "La", "La", "La", "La", "La", "La", "La", "La", "La"], "positions_angstrom": [[-7.904, 5.207, 5.536], [-3.676, 5.207, 5.536], [-12.132, 5.207, 5.536], [-5.79, 6.782, 5.536], [-1.561, 6.782, 5.536], [-10.018, 6.782, 5.536], [-7.862, 7.44, 5.5], [-3.634, 7.44, 5.5], [-12.09, 7.44, 5.5], [-5.748, 4.549, 5.5], [-1.52, 4.549, 5.5], [-9.977, 4.549, 5.5], [-6.819, 1.156, 6.544], [-2.591, 1.156, 6.544], [-11.048, 1.156, 6.544], [-4.705, 2.84, 6.545], [-0.477, 2.84, 6.545], [-8.934, 2.84, 6.545], [-6.813, 3.463, 6.384], [-2.584, 3.463, 6.384], [-11.041, 3.463, 6.384], [-4.698, 0.533, 6.384], [-0.47, 0.533, 6.384], [-8.927, 0.533, 6.384], [-5.725, 5.187, 7.592], [-1.497, 5.187, 7.592], [-9.954, 5.187, 7.592], [-7.839, 6.803, 7.592], [-3.611, 6.803, 7.592], [-12.068, 6.803, 7.592], [-5.718, 7.508, 7.57], [-1.49, 7.508, 7.57], [-9.947, 7.508, 7.57], [-7.833, 4.482, 7.57], [-3.604, 4.482, 7.57], [-12.061, 4.482, 7.57], [-4.645, 1.181, 8.627], [-0.416, 1.181, 8.627], [-8.873, 1.181, 8.627], [-6.759, 2.816, 8.627], [-2.53, 2.816, 8.627], [-10.987, 2.816, 8.627], [-4.645, 3.495, 8.627], [-0.416, 3.495, 8.627], [-8.873, 3.495, 8.627], [-6.759, 0.502, 8.627], [-2.53, 0.502, 8.627], [-10.987, 0.502, 8.627], [-7.789, 5.182, 9.707], [-3.561, 5.184, 9.706], [-12.013, 5.17, 9.715], [-7.787, 7.496, 9.689], [-3.559, 7.494, 9.703], [-12.012, 7.482, 9.711], [-5.668, 6.823, 9.716], [-1.444, 6.811, 9.708], [-9.903, 6.807, 9.706], [-5.671, 4.51, 9.71], [-1.446, 4.494, 9.686], [-9.903, 4.498, 9.7], [-6.698, 1.186, 10.759], [-2.469, 1.168, 10.774], [-10.932, 1.179, 10.737], [-4.591, 2.815, 10.727], [-0.357, 2.812, 10.759], [-8.811, 2.829, 10.769], [-6.716, 3.52, 10.756], [-2.489, 3.498, 10.733], [-10.943, 3.498, 10.751], [-4.598, 0.5, 10.76], [-0.37, 0.481, 10.763], [-8.829, 0.498, 10.737], [-5.612, 5.184, 11.817], [-1.372, 5.138, 11.729], [-9.853, 5.142, 11.781], [-7.705, 6.855, 11.738], [-3.51, 6.842, 11.792], [-11.948, 6.812, 11.821], [-5.608, 7.51, 11.945], [-1.396, 7.464, 11.914], [-9.829, 7.439, 11.925], [-7.742, 4.537, 11.919], [-3.496, 4.544, 11.918], [-11.951, 4.488, 11.953], [-4.538, 1.286, 12.802], [-0.298, 1.164, 12.824], [-8.77, 1.191, 12.769], [-6.644, 2.841, 12.802], [-2.432, 2.814, 12.771], [-10.874, 2.705, 12.774], [-4.554, 3.467, 12.749], [-0.345, 3.436, 12.907], [-8.785, 3.493, 12.947], [-6.686, 0.564, 12.918], [-2.443, 0.502, 12.947], [-10.884, 0.513, 12.777], [-8.05, 5.915, 14.41], [-7.85, 2.043, 15.348], [-4.915, 7.475, 14.798], [-14.192, 6.088, 14.358], [-11.209, 4.358, 14.826], [-11.076, 8.202, 15.346], [-17.237, 4.062, 15.242], [-14.421, 9.979, 15.369], [-8.039, 7.95, 17.908], [-5.488, 5.458, 17.913], [-4.895, 1.99, 17.989], [-11.774, 9.738, 18.072], [-11.237, 6.207, 17.833], [-8.629, 3.716, 17.927], [-14.852, 7.434, 17.846], [-14.398, 4.153, 17.932], [-8.364, 5.814, 20.879], [-6.778, 2.816, 20.879], [-5.193, 7.812, 20.879], [-13.121, 6.813, 20.879], [-11.535, 3.815, 20.879], [-9.95, 8.811, 20.879], [-16.292, 4.814, 20.879], [-14.706, 9.81, 20.879], [-7.571, 8.312, 23.494], [-5.986, 5.314, 23.494], [-4.4, 2.316, 23.494], [-12.328, 9.311, 23.494], [-10.742, 6.313, 23.494], [-9.157, 3.316, 23.494], [-15.499, 7.312, 23.494], [-13.914, 4.315, 23.494]]}, "structure_relaxed_by_DFT": {"cell_angstrom": [[0.0, 7.993, 0.0], [-12.685, 0.0, 0.0], [0.0, 0.0, 28.994]], "elements": ["V", "V", "V", "V", "V", "V", "B", "B", "B", "B", "B", "B", "V", "V", "V", "V", "V", "V", "B", "B", "B", "B", "B", "B", "V", "V", "V", "V", "V", "V", "B", "B", "B", "B", "B", "B", "V", "V", "V", "V", "V", "V", "B", "B", "B", "B", "B", "B", "V", "V", "V", "B", "B", "B", "V", "V", "V", "B", "B", "B", "V", "V", "V", "V", "V", "V", "B", "B", "B", "B", "B", "B", "V", "V", "V", "V", "V", "V", "B", "B", "B", "B", "B", "B", "V", "V", "V", "V", "V", "V", "B", "B", "B", "B", "B", "B", "La", "La", "La", "La", "La", "La", "La", "La", "La", "La", "La", "La", "La", "La", "La", "La", "La", "La", "La", "La", "La", "La", "La", "La", "La", "La", "La", "La", "La", "La", "La", "La"], "positions_angstrom": [[-7.904, 5.207, 5.536], [-3.676, 5.207, 5.536], [-12.132, 5.207, 5.536], [-5.79, 6.782, 5.536], [-1.561, 6.782, 5.536], [-10.018, 6.782, 5.536], [-7.862, 7.44, 5.5], [-3.634, 7.44, 5.5], [-12.09, 7.44, 5.5], [-5.748, 4.549, 5.5], [-1.52, 4.549, 5.5], [-9.977, 4.549, 5.5], [-6.819, 1.156, 6.544], [-2.591, 1.156, 6.544], [-11.048, 1.156, 6.544], [-4.705, 2.84, 6.545], [-0.477, 2.84, 6.545], [-8.934, 2.84, 6.545], [-6.813, 3.463, 6.384], [-2.584, 3.463, 6.384], [-11.041, 3.463, 6.384], [-4.698, 0.533, 6.384], [-0.47, 0.533, 6.384], [-8.927, 0.533, 6.384], [-5.725, 5.187, 7.592], [-1.497, 5.187, 7.592], [-9.954, 5.187, 7.592], [-7.839, 6.803, 7.592], [-3.611, 6.803, 7.592], [-12.068, 6.803, 7.592], [-5.718, 7.508, 7.57], [-1.49, 7.508, 7.57], [-9.947, 7.508, 7.57], [-7.833, 4.482, 7.57], [-3.604, 4.482, 7.57], [-12.061, 4.482, 7.57], [-4.645, 1.181, 8.627], [-0.416, 1.181, 8.627], [-8.873, 1.181, 8.627], [-6.759, 2.816, 8.627], [-2.53, 2.816, 8.627], [-10.987, 2.816, 8.627], [-4.645, 3.495, 8.627], [-0.416, 3.495, 8.627], [-8.873, 3.495, 8.627], [-6.759, 0.502, 8.627], [-2.53, 0.502, 8.627], [-10.987, 0.502, 8.627], [-7.789, 5.177, 9.7], [-3.563, 5.174, 9.71], [-12.012, 5.166, 9.71], [-7.787, 7.498, 9.689], [-3.56, 7.499, 9.701], [-12.014, 7.481, 9.712], [-5.67, 6.823, 9.71], [-1.446, 6.811, 9.702], [-9.906, 6.815, 9.707], [-5.671, 4.508, 9.712], [-1.444, 4.492, 9.69], [-9.903, 4.488, 9.699], [-6.694, 1.203, 10.722], [-2.472, 1.184, 10.74], [-10.931, 1.173, 10.723], [-4.587, 2.82, 10.718], [-0.352, 2.793, 10.722], [-8.815, 2.81, 10.739], [-6.712, 3.517, 10.748], [-2.483, 3.509, 10.738], [-10.942, 3.484, 10.747], [-4.599, 0.51, 10.745], [-0.37, 0.479, 10.751], [-8.826, 0.487, 10.735], [-5.625, 5.173, 11.821], [-1.367, 5.148, 11.73], [-9.863, 5.124, 11.767], [-7.715, 6.844, 11.733], [-3.525, 6.867, 11.778], [-11.966, 6.816, 11.822], [-5.618, 7.495, 11.936], [-1.402, 7.474, 11.903], [-9.827, 7.41, 11.974], [-7.742, 4.518, 11.907], [-3.482, 4.578, 11.983], [-11.958, 4.496, 11.938], [-4.518, 1.265, 12.783], [-0.291, 1.174, 12.806], [-8.763, 1.171, 12.775], [-6.633, 2.822, 12.798], [-2.423, 2.816, 12.779], [-10.857, 2.735, 12.788], [-4.541, 3.446, 12.767], [-0.346, 3.399, 12.818], [-8.763, 3.432, 12.882], [-6.691, 0.597, 12.821], [-2.425, 0.556, 12.885], [-10.881, 0.536, 12.783], [-8.307, 5.767, 14.365], [-8.094, 2.081, 15.36], [-5.323, 7.574, 14.88], [-14.561, 6.207, 14.351], [-11.667, 4.381, 14.898], [-11.19, 8.153, 15.304], [-17.454, 4.094, 15.209], [-14.522, 9.912, 15.381], [-8.122, 8.022, 17.933], [-5.65, 5.536, 18.214], [-5.061, 2.01, 18.055], [-11.893, 9.767, 18.252], [-11.442, 6.276, 18.203], [-8.893, 4.043, 17.861], [-15.126, 7.57, 17.963], [-14.46, 4.088, 17.999], [-8.442, 5.929, 20.91], [-6.856, 2.932, 20.91], [-5.27, 7.927, 20.91], [-13.198, 6.928, 20.91], [-11.613, 3.931, 20.91], [-10.027, 8.927, 20.91], [-16.37, 4.93, 20.91], [-14.784, 9.926, 20.91], [-7.649, 8.427, 23.525], [-6.063, 5.43, 23.525], [-4.478, 2.432, 23.525], [-12.406, 9.426, 23.525], [-10.82, 6.429, 23.525], [-9.234, 3.431, 23.525], [-15.577, 7.428, 23.525], [-13.991, 4.43, 23.525]]}, "work_of_adhesion_is_capped": "The calculated work to part is larger than the metal's own work of cohesion, so the work of adhesion is the latter. The work to part is the interface's, and a margin of under about 0.1 J/m² doesn't settle which would break first.", "notes_on_the_results": {"warnings": ["The first layer's atoms have moved sideways against one another by 0.8 Å in rms, so that layer has turned or rearranged under the rest of the film, and the results are for that structure. In PET-MAD this placing takes 2.61 J/m² to part, against a median of 2.60 for all 16."]}, "run_times": ["search of a film's placings with PET-MAD (128 atoms): 76 s on 16 vCPUs (AMD EPYC).", "r²SCAN+rVV10 relaxation of a slab, 5 runs (32 to 128 atoms): 104 to 596 s each on 16 vCPUs (Intel Xeon)."]}